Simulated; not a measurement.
{"property": "hyperfine couplings of a paramagnetic defect, as ESR and ENDOR would see them", "host": "monoclinic HfO₂", "formula": "HfO2", "defect": "Si on a site of Hf next to Sr on a site of Hf", "symbol": "Si_Hf–Sr_Hf", "charge": -1, "spin_S": "1/2", "method": "Every coupling is calculated by DFT, and not measured, in the plane-wave PAW program VASP 6.6.1 (a patched build), with the tensors as in Szász, Hornos, Marsman and Gali (Phys. Rev. B 88, 075202). Each is under its method's name: the screened hybrid HSE06; DD-PBE0, an unscreened hybrid with a share of 1/ε∞ = 0.22 of exact exchange (with ε∞ from r²SCAN in our DFT code); the meta-GGA r²SCAN; or the GGA PBEsol. With less exact exchange a trapped carrier tends to spread further. The cell has 144 sites, on r²SCAN's lattice from our DFT code, with the Γ point alone, a cutoff of 400 eV and the PAW files Hf_sv, O, Si_GW and Sr_sv_GW. The starting structure and the spin came from an earlier search over sites, shapes and spins, in r²SCAN and HSE06 in our DFT code. HSE06 relaxed it at that spin, aiming at forces under 0.05 eV/Å. Each method was then made self-consistent at that one structure and spin, from HSE06's orbitals. The contact term includes VASP's perturbative term for the core's polarisation at O, which VASP finds with a GGA's potential in every method. It leaves out the frozen core's polarisation at Hf, Si and Sr. No quadrupole coupling is given for Hf, as the field gradient there depends too much on the PAW file or on spin–orbit coupling. The calculation is scalar-relativistic, with no spin–orbit coupling, and so has no g shift and no orbital term. It has no vibrations either. Nuclear spins, moments and abundances are from EasySpin's table, after Stone (IAEA INDC(NDS)-0658 and 0650).", "lab_check": "For nuclei other than transition-metal guests' own, the method passed its check against 73 measured couplings of 45 centres: HSE06's median error in a coupling's size was 7%, with 65 within 30%. DD-PBE0's was 7%, r²SCAN's 10% and PBEsol's 19%. HSE06's median error in 16 measured quadrupole couplings' sizes was 8%, and 58 of 71 centres had the point group of their source's model. Signs weren't checked, and many of the measured values were read from abstracts or from others' tables. Another 8 measured centres have no finished calculation.", "known_error": "In tests in HSE06 on a few centres, the largest coupling of the atom with the most spin changed by up to 7% in a cell twice as large (5 centres, in SiC, AlN, Si₃N₄ and HfO₂), by up to 3% with a higher cutoff and finer grids (9 centres), and by under 1% when relaxed further (10). In the first two of those tests, weaker couplings changed by up to 11% and 6%. All of those were at the Γ point. For five more centres in smaller cells of InGaZnO₄, In₂O₃ and ZnO, three of them at a mean-value point, the higher cutoff and finer grids changed none by over 4%. In narrower gaps the spin reaches further, and the errors are larger: for Se⁺ in Si, in PBEsol, 512 sites on a mesh changed the nearest Si's coupling by about 20%, and a weaker one by over a factor of two. Each PAW file was tested on a few small radicals or free ions, against all-electron X2C in PySCF in the same functional, with the coupling's operator by our own code. Each isotope below has VASP's error in a for the worst test with s-like spin, and for the worst with pure p or d spin, whose a comes from polarisation alone, where there was such a test. Those errors are percentages of the all-electron HSE06 value, and a positive one lies on the side away from zero. With p or d spin, much of r²SCAN's and PBEsol's difference from HSE06 in a is this error in the core's treatment, so b and the atoms' spins compare the functionals more fairly. The field gradients weren't tested in that way. Quadrupole couplings of B, Zn, Ga, Ge and In may be somewhat off. Searching 61 defects again, with three times the random moves, found a lower state at 7 of their 183 stable charges (4%).", "definitions": "Couplings are for H = S·A·I, with the state's whole spin S, and include the sign of the isotope's magnetic moment. The isotropic part a is the contact term. The axial part b is half of the dipolar principal value of largest size, so an axial tensor has a + 2b along its axis and a − b across it. At g = 2, 28.0 MHz splits a line by 1 mT. Vzz is the electric field gradient's principal value of largest size, and η is |Vxx − Vyy|/|Vzz|. In the methods other than HSE06, b and Vzz are from the principal values whose axes lie nearest to HSE06's. An atom's spin is the net spin, in electrons, of all the space that is nearer to it than to any other atom, so a vacancy's is shared among its neighbours. The parts by angular momentum are those within its PAW sphere, which misses much of a diffuse orbital and can take in some of a neighbour's. Places are in Å from the defect's middle. They and the axes are in the Cartesian frame of the primitive cell below. A small v is a vacancy.", "notes": ["In the search this charge was never the lowest, at any Fermi level in the gap, so it would be seen only out of equilibrium, as after light or irradiation."], "structure_in_HSE06": {"in_words": "One Si lies 0.46 Å from a 7-fold site of Hf, with 5 O at 1.67 to 1.84 Å. One Sr lies 0.36 Å from a 7-fold site of Hf, with 7 O at 2.27 to 2.61 Å. Those two atoms are 3.74 Å apart.", "atoms_as_element_x_y_z_spin": ["Si -1.23 -1.38 0.27 0.00", "Sr 1.23 1.38 -0.27 0.00", "O 0.27 -2.10 0.35 0.01", "O -0.99 0.05 -0.66 0.46", "O -2.32 -2.40 1.23 0.00", "O -0.72 -0.43 1.75 0.02", "O -1.99 -2.27 -1.15 0.00", "O 0.30 3.34 0.41 0.00", "O 2.27 -0.05 1.22 0.00", "O 0.62 2.24 -2.40 0.00", "O 2.70 -0.09 -1.59 0.00", "O 2.68 2.70 1.39 0.00", "O 3.12 2.76 -1.42 0.00", "O -3.14 0.22 1.17 0.00", "O -2.76 0.24 -1.74 0.50"]}, "spin_on_all_atoms_by_element": {"HSE06": {"Hf": -0.02, "O": 1.02, "Si": 0.0, "Sr": 0.01}, "DD-PBE0": {"Hf": -0.02, "O": 1.02, "Si": 0.0, "Sr": 0.01}, "r²SCAN": {"Hf": -0.02, "O": 1.02, "Si": 0.0, "Sr": 0.01}, "PBEsol": {"Hf": -0.01, "O": 1.01, "Si": 0.0, "Sr": 0.01}}, "isotopes": {"²⁹Si": {"I": "1/2", "γ/2π_MHz/T": -8.465, "natural_abundance_percent": 4.6832, "tests_on_radicals": {"with s-like spin": {"all_electron_a_in_HSE06_MHz": -416, "VASP's_error_percent": {"HSE06": 1, "r²SCAN": -5, "PBEsol": 2}}, "with pure p spin": {"all_electron_a_in_HSE06_MHz": -145, "VASP's_error_percent": {"HSE06": 3, "r²SCAN": -15, "PBEsol": 8}}, "VASP's_error_in_b_in_HSE06_percent": -1}}, "⁸⁷Sr": {"I": "9/2", "γ/2π_MHz/T": -1.851, "Q_barn": 0.305, "natural_abundance_percent": 7.0, "tests_on_radicals": {"with s-like spin": {"all_electron_a_in_HSE06_MHz": -405, "VASP's_error_percent": {"HSE06": -2, "r²SCAN": 24, "PBEsol": -1}}, "VASP's_error_in_b_in_HSE06_percent": 8}}, "¹⁷O": {"I": "5/2", "γ/2π_MHz/T": -5.774, "Q_barn": -0.0256, "natural_abundance_percent": 0.038, "tests_on_radicals": {"with s-like spin": {"all_electron_a_in_HSE06_MHz": -275, "VASP's_error_percent": {"HSE06": 3, "r²SCAN": 15, "PBEsol": 6}}, "with pure p spin": {"all_electron_a_in_HSE06_MHz": -58.8, "VASP's_error_percent": {"HSE06": 5, "r²SCAN": 69, "PBEsol": 19}}, "VASP's_error_in_b_in_HSE06_percent": 2}}, "¹⁷⁷Hf": {"I": "7/2", "γ/2π_MHz/T": 1.728, "Q_barn": 3.37, "natural_abundance_percent": 18.6, "tests_on_radicals": {"with pure d spin": "none", "with s-like spin": {"all_electron_a_in_HSE06_MHz": 511, "VASP's_error_percent": {"HSE06": 10, "r²SCAN": 10, "PBEsol": 12}}, "VASP's_error_in_b_in_HSE06_percent": -7}}}, "about_the_shells": "No symmetry was imposed on the runs. The approximate point group has those of the crystal's operations that keep the nearby atoms within 0.07 Å (0.2 Å in a flexible network, if its bonds match), and the main spins and their couplings within 15%, in HSE06 or on a mesh if one was run. Spins and tensors are averaged over it, since the supercell and its k-point often have less symmetry than the defect. Where they split like nuclei by more than that, the group found is too low. A shell is the nuclei of one element that lie about as far from the defect's middle and whose principal values match within about 5% of the largest, by symmetry or by chance. Its values are their mean, and its place, neighbours and axis are those of one of them. Only the defect's own atoms, those with the most spin and the most strongly coupled are given, and none that lies nearly as close to the defect's image in the next cell. The values are for one frozen structure, whose spin can be gathered on fewer atoms than ESR finds. A real centre that hops or tunnels between like distortions shows their average, and one on another of the host's sites may differ.", "approximate_point_group": "C1", "shells": [{"nucleus": "²⁹Si", "count": 1, "role": "the defect's own", "place_Å": "-1.23 -1.38 0.27", "from_the_nearest_atom_with_the_most_spin_Å": 3.0, "neighbours": "5 O at 1.67 to 1.84 Å", "spin_on_each_atom": {"HSE06": -0.003, "DD-PBE0": -0.003, "r²SCAN": -0.004, "PBEsol": -0.001}, "spin_in_its_sphere_in_HSE06": {"s": -0.002, "p": -0.004, "d": 0.001}, "isotropic_a_MHz": {"HSE06": 19.4, "DD-PBE0": 18.9, "r²SCAN": 20.1, "PBEsol": 17.0}, "axial_b_MHz": {"HSE06": -0.49, "DD-PBE0": -0.5, "r²SCAN": -0.39, "PBEsol": -0.49}, "principal_values_in_HSE06_MHz": [20.2, 19.5, 18.4], "axis_of_b_in_HSE06": "0.37 0.72 -0.58"}, {"nucleus": "⁸⁷Sr", "count": 1, "role": "the defect's own", "place_Å": "1.23 1.38 -0.27", "from_the_nearest_atom_with_the_most_spin_Å": 4.41, "neighbours": "7 O at 2.27 to 2.61 Å", "spin_on_each_atom": {"HSE06": 0.005, "DD-PBE0": 0.005, "r²SCAN": 0.005, "PBEsol": 0.006}, "spin_in_its_sphere_in_HSE06": {"s": 0.002, "p": 0.002, "d": 0.002}, "isotropic_a_MHz": {"HSE06": -4.89, "DD-PBE0": -5.08, "r²SCAN": -7.11, "PBEsol": -5.64}, "axial_b_MHz": {"HSE06": -1.29, "DD-PBE0": -1.31, "r²SCAN": -1.41, "PBEsol": -1.44}, "principal_values_in_HSE06_MHz": [-7.47, -3.6, -3.59], "axis_of_b_in_HSE06": "0.78 0.62 0.12", "quadrupole_coupling_eQVzz/h_MHz": {"HSE06": -96.9, "DD-PBE0": -97.0, "r²SCAN": -98.9, "PBEsol": -93.7}, "η_in_HSE06": 0.97}, {"nucleus": "¹⁷O", "count": 1, "role": "the one with the most spin in HSE06", "place_Å": "-2.76 0.24 -1.74", "neighbours": "1 O at 2.08 Å and 3 Hf at 2.10 to 2.16 Å", "spin_on_each_atom": {"HSE06": 0.503, "DD-PBE0": 0.5, "r²SCAN": 0.487, "PBEsol": 0.457}, "spin_in_its_sphere_in_HSE06": {"s": 0.013, "p": 0.434}, "isotropic_a_MHz": {"HSE06": -79.7, "DD-PBE0": -76.1, "r²SCAN": -102, "PBEsol": -55.5}, "core's_part_of_a_in_HSE06_MHz": 71.2, "axial_b_MHz": {"HSE06": -83.2, "DD-PBE0": -82.6, "r²SCAN": -80.5, "PBEsol": -73.1}, "principal_values_in_HSE06_MHz": [-246, 3.85, 3.22], "axis_of_b_in_HSE06": "0.77 -0.26 0.58", "quadrupole_coupling_eQVzz/h_MHz": {"HSE06": -6.91, "DD-PBE0": -6.85, "r²SCAN": -6.5, "PBEsol": -5.84}, "η_in_HSE06": 0.21}, {"nucleus": "¹⁷O", "count": 1, "place_Å": "-0.99 0.05 -0.66", "from_the_nearest_atom_with_the_most_spin_Å": 2.08, "neighbours": "1 Si at 1.73 Å, 1 Hf at 2.26 Å and 1 Sr at 2.61 Å", "spin_on_each_atom": {"HSE06": 0.459, "DD-PBE0": 0.456, "r²SCAN": 0.447, "PBEsol": 0.427}, "spin_in_its_sphere_in_HSE06": {"s": 0.013, "p": 0.395}, "isotropic_a_MHz": {"HSE06": -80.6, "DD-PBE0": -77.0, "r²SCAN": -98.6, "PBEsol": -56.2}, "core's_part_of_a_in_HSE06_MHz": 64.6, "axial_b_MHz": {"HSE06": -75.8, "DD-PBE0": -75.3, "r²SCAN": -73.7, "PBEsol": -68.0}, "principal_values_in_HSE06_MHz": [-232, -5.07, -4.57], "axis_of_b_in_HSE06": "0.86 -0.01 0.51", "quadrupole_coupling_eQVzz/h_MHz": {"HSE06": 7.58, "DD-PBE0": 7.52, "r²SCAN": 7.18, "PBEsol": 6.83}, "η_in_HSE06": 0.54}, {"nucleus": "¹⁷⁷Hf", "count": 1, "place_Å": "-1.04 1.17 -2.63", "from_the_nearest_atom_with_the_most_spin_Å": 2.16, "neighbours": "7 O at 1.99 to 2.27 Å", "spin_on_each_atom": {"HSE06": -0.014, "DD-PBE0": -0.013, "r²SCAN": -0.012, "PBEsol": -0.009}, "spin_in_its_sphere_in_HSE06": {"s": -0.001, "p": -0.001, "d": -0.013}, "isotropic_a_MHz": {"HSE06": -19.6, "DD-PBE0": -18.8, "r²SCAN": -17.4, "PBEsol": -14.2}, "axial_b_MHz": {"HSE06": -0.78, "DD-PBE0": -0.75, "r²SCAN": -0.72, "PBEsol": -0.54}, "principal_values_in_HSE06_MHz": [-21.1, -19.5, -18.1]}, {"nucleus": "¹⁷⁷Hf", "count": 1, "place_Å": "-3.19 -1.41 -2.97", "from_the_nearest_atom_with_the_most_spin_Å": 2.1, "neighbours": "7 O at 2.01 to 2.33 Å", "spin_on_each_atom": {"HSE06": -0.002, "DD-PBE0": -0.002, "r²SCAN": -0.002, "PBEsol": 0.001}, "spin_in_its_sphere_in_HSE06": {"d": -0.002}, "isotropic_a_MHz": {"HSE06": -11.0, "DD-PBE0": -10.8, "r²SCAN": -12.4, "PBEsol": -10.4}, "axial_b_MHz": {"HSE06": 0.63, "DD-PBE0": 0.64, "r²SCAN": 0.57, "PBEsol": 0.58}, "principal_values_in_HSE06_MHz": [-12.0, -11.3, -9.71], "axis_of_b_in_HSE06": "-0.41 0.89 0.20"}, {"nucleus": "¹⁷O", "count": 1, "place_Å": "-4.91 -0.32 -3.23", "from_the_nearest_atom_with_the_most_spin_Å": 2.68, "neighbours": "3 Hf at 2.05 to 2.12 Å", "spin_on_each_atom": {"HSE06": 0.017, "DD-PBE0": 0.018, "r²SCAN": 0.021, "PBEsol": 0.025}, "spin_in_its_sphere_in_HSE06": {"s": 0.001, "p": 0.015}, "isotropic_a_MHz": {"HSE06": -4.8, "DD-PBE0": -4.69, "r²SCAN": -5.94, "PBEsol": -3.82}, "core's_part_of_a_in_HSE06_MHz": 2.43, "axial_b_MHz": {"HSE06": -3.16, "DD-PBE0": -3.23, "r²SCAN": -3.79, "PBEsol": -4.17}, "principal_values_in_HSE06_MHz": [-11.1, -1.7, -1.58], "axis_of_b_in_HSE06": "0.76 0.43 0.49", "quadrupole_coupling_eQVzz/h_MHz": {"HSE06": -0.76, "DD-PBE0": -0.73, "r²SCAN": -0.58, "PBEsol": -0.51}, "η_in_HSE06": 0.6}, {"nucleus": "¹⁷⁷Hf", "count": 1, "place_Å": "-3.60 1.61 -0.30", "from_the_nearest_atom_with_the_most_spin_Å": 2.16, "neighbours": "7 O at 2.05 to 2.23 Å", "spin_on_each_atom": {"HSE06": -0.005, "DD-PBE0": -0.005, "r²SCAN": -0.005, "PBEsol": -0.004}, "spin_in_its_sphere_in_HSE06": {"d": -0.005}, "isotropic_a_MHz": {"HSE06": -9.69, "DD-PBE0": -9.42, "r²SCAN": -10.0, "PBEsol": -8.48}, "axial_b_MHz": {"HSE06": -0.49, "DD-PBE0": -0.48, "r²SCAN": -0.5, "PBEsol": -0.4}, "principal_values_in_HSE06_MHz": [-10.7, -9.27, -9.11], "axis_of_b_in_HSE06": "-0.38 0.76 0.52"}], "agreement_between_methods": {"about": "Each is against HSE06. The overlap is 1 − Σ|s − s′|/Σ(|s| + |s′|) over all atoms, and is 1 where their spins are the same. The counts and the mean are over the shells above that have a principal value of 5 MHz or more in HSE06, and the mean is of the changes' sizes, in the principal value whose axis lies nearest to that of HSE06's largest. DD-PBE0 has nearly HSE06's share of exact exchange in this host, so their agreement is little test.", "DD-PBE0": {"overlap_of_the_atoms'_spins": 0.99, "shells_with_the_same_sign_of_a": "8 of 8", "same_strongest_shell": true, "mean_change_in_the_largest_principal_value_percent": 2}, "r²SCAN": {"overlap_of_the_atoms'_spins": 0.97, "shells_with_the_same_sign_of_a": "8 of 8", "same_strongest_shell": true, "mean_change_in_the_largest_principal_value_percent": 12}, "PBEsol": {"overlap_of_the_atoms'_spins": 0.93, "shells_with_the_same_sign_of_a": "8 of 8", "same_strongest_shell": true, "mean_change_in_the_largest_principal_value_percent": 15}}, "host_crystal": {"space_group": "P2_1/c", "primitive_cell_Å": ["5.1136 0.0000 -0.0068", "0.0000 5.1816 0.0000", "-0.8647 0.0000 5.2237"], "supercell_matrix": [[-1, 2, -1], [1, 2, 1], [2, -1, -1]], "nearest_image_Å": 12.4}, "run_times": ["a rough start in PBEsol or PBEsol+U, an HSE06 relaxation, and the couplings in HSE06 and then in the three other methods, in VASP (144 atoms): 10,248 s on 16 vCPUs (AMD EPYC)."]}